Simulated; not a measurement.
{"formula": "Ca2MgFeSi4O12", "space_group": "C2", "property": "Bader charges", "method": {"name": "r²SCAN+U (U = 2.5 eV on Fe), with Bader's analysis of the density", "program": "our DFT code", "known_error": "In our tests on over 100 crystals, our DFT code's and VASP's mean charges of an element differed by 0.01 e in the median, and by about 0.3 e at most, in perchlorates, where our DFT code's match a calculation with all the electrons."}, "notes": ["Sites are numbered by element in the order of the structure's list, and are given only where an element's atoms differ by 0.05 e or more.", "A Bader charge is not an oxidation state: in a salt it's usually smaller, and in an alloy it also counts how the atoms share the space.", "Our own script averages the atoms' charges, and gives any maximum of the density on a bond between two like atoms of a non-metal or metalloid to those atoms.", "The remaining notes are on the crystal's structure and ground state.", "In our tests on oxides, the gap in r²SCAN with a U missed measured ones by 0.5 eV on average, and was about as often too wide as too narrow.", "r²SCAN+U can choose the wrong magnetic order, or give one to a crystal that really has none."], "values": {"mean_charges_e": {"Ca": 1.64, "Mg": 1.77, "Fe": 1.52, "Si": 3.32, "O": -1.65}, "charges_of_unlike_sites_e": {"O1": -1.63, "O2": -1.63, "O3": -1.65, "O4": -1.61, "O5": -1.7, "O6": -1.7}, "mean_basin_volumes_Å3": {"Ca": 11.7, "Mg": 4.6, "Fe": 9.2, "Si": 2.8, "O": 14.6}}, "structure": {"cell": {"a": 9.8, "b": 8.974, "c": 5.265, "beta": 105.48}, "sites": [["Ca", "2a", 0, 0, 0], ["Ca", "2b", 0, 0.6004, 0.5], ["Mg", "2a", 0, 0.39, 0], ["Fe", "2b", 0, 0.2064, 0.5], ["Si", "4c", 0.2119, 0.7047, 0.0156], ["Si", "4c", 0.2136, 0.8905, 0.5183], ["O", "4c", 0.1165, 0.3897, 0.3915], ["O", "4c", 0.1186, 0.211, 0.9053], ["O", "4c", 0.1363, 0.5493, 0.9274], ["O", "4c", 0.1382, 0.0457, 0.4274], ["O", "4c", 0.1482, 0.816, 0.7516], ["O", "4c", 0.1511, 0.7797, 0.2543]], "relaxed_in": "r²SCAN+U (U = 2.5 eV on Fe)", "starting_structure": "a calculated one from the Materials Project"}, "ground_state": {"method": "r²SCAN+U", "program": "our DFT code", "energy_above_hull_meV_per_atom": 1, "magnetic_order": "antiferromagnetic"}, "run_times": {"this_property": ["Our DFT code, r²SCAN+U single point with Bader charges (40 atoms, 90 k-points, spin-polarised): 77 s on 16 vCPUs (AMD EPYC)."]}}